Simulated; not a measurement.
{"formula": "TlCoPaSe3", "space_group": "Cmcm", "property": "relaxed structure and formation energy", "method": {"name": "r²SCAN+rVV10", "program": "dft", "known_error": "On compounds of Pa to Cm in our tests, with or without rVV10, it missed over 50 measured formation enthalpies by 0.07 to 0.08 eV per atom and 147 volumes by 2.2% on average. Its competing phases and elements may have used any of our builds. Put on one zero, their energies agreed within 0.13 meV per atom in nine of ten, but about one magnetic run in fifty ended in another state."}, "notes": ["A learned potential took the relaxation's first steps, and DFT finished it. No distortion of lower symmetry was looked for, except any that an order of spins or orbitals brings, so the crystal may be unstable against one.", "The values with spin–orbit coupling rest on a further run, with no atom moved and the spins started along c. All the others leave it out. With Pa to Cm we haven't tested the coupling's effect on the formation energy against measurement, and it can differ much between functionals and between programs.", "The hull is built from a list of measured and predicted phases of these elements, in the same method. Most of those were relaxed by a learned potential and then loosely by DFT, which in a few left the potential's cell as it was.", "In our tests the cohesive energies of 22 transition metals missed by 0.4 eV per atom on average, and a compound carries its elements' errors in proportion.", "In our tests the cohesive energies of Th to Cm missed by up to 1 eV per atom.", "Without spin–orbit coupling, which lowers free atoms of Tl, Pb, Bi and Po, the cohesive energy is too high.", "A label such as Se1 counts that element's sites, in the structure's order.", "Our list of phases has no other structure of this formula, so none was compared.", "Few compounds of Pa have been made, so a missing competing phase is likelier than usual.", "A partly filled 5f shell has several states in r²SCAN, and a calculation can end in one that is up to 0.1 eV per atom above the lowest, with another gap and another ranking of the magnetic orders.", "The moments on protactinium are the spins alone, without the orbital moment, which opposes the spin and is usually as large or larger. The real moments on protactinium, and their order, may be quite different, or they may vanish.", "Protactinium has no stable isotope, so this crystal is radioactive.", "r²SCAN+rVV10 can give a metal moments that are too large, or that the real one lacks, and can choose the wrong order.", "r²SCAN puts the magnetic metals Cr, Fe and Co too low in energy beside many of their compounds, so this crystal's energy above the hull may be too high."], "caution": "Some of these results are doubtful; see the notes after them.", "values": {"formation_energy_eV_per_atom": -0.991, "energy_above_hull_meV_per_atom": 31, "cohesive_energy_eV_per_atom": 4.71, "band_gap_eV": 0.0, "states_at_fermi_level_per_eV_per_atom": 0.2, "unenhanced_sommerfeld_coefficient_mJ_per_K2_per_mol_of_atoms": 0.47, "density_g_per_cm3": 8.04, "volume_Å3_per_atom": 25.18, "magnetic_order": "ferrimagnetic", "kind_of_order_is_decided_in_this_method": false, "net_moment_μB_per_formula_unit": 1.0, "formation_energy_with_spin_orbit_eV_per_atom": -0.972, "band_gap_with_spin_orbit_eV": 0.0, "states_at_fermi_level_with_spin_orbit_per_eV_per_atom": 0.22, "dimensions_of_bonding": 3, "is_polar": false, "nearest_neighbours_Å": {"Co–Se": 2.42, "Pa–Se": 2.79, "Tl–Se": 3.27}, "neighbours": {"Tl": "8 Se (4 at 3.27, 2 at 3.32 and 2 at 3.71 Å)", "Co": "4 Se (2 at 2.42 and 2 at 2.48 Å) and 4 Pa at 3.27 Å [CoSe₄ tetrahedron, angles 103 to 112°]", "Pa": "6 Se (2 at 2.79 and 4 at 2.85 Å), 4 Co at 3.27 Å and 2 Pa at 3.89 Å [PaSe₆ octahedron, angles 86 to 94°]", "Se1": "2 Co at 2.48 Å (103° apart), 2 Pa at 2.79 Å and 2 Tl at 3.32 Å", "Se2": "1 Co at 2.42 Å, 2 Pa at 2.85 Å and 3 Tl (2 at 3.27 and 1 at 3.71 Å)"}, "shortest_distances_of_other_pairs_Å": {"Tl–Co": 3.81, "Tl–Tl": 3.89, "Co–Co": 3.89}, "lowest_mixture_of_other_formulas": [{"formula": "TlPa2Se5", "space_group": "I4/mcm", "share_of_atoms": 0.571, "formation_energy_eV_per_atom": -1.406, "structure_is_from": "Alexandria"}, {"formula": "Tl4PaSe4", "space_group": "C2/m", "share_of_atoms": 0.214, "formation_energy_eV_per_atom": -0.884, "structure_is_from": "Alexandria"}, {"formula": "Co", "share_of_atoms": 0.131}, {"formula": "Co3Se4", "space_group": "Fd-3m", "share_of_atoms": 0.083, "formation_energy_eV_per_atom": -0.346, "structure_is_from": "the Materials Project"}], "energy_above_that_mixture_meV_per_atom": 31}, "structure": {"cell": {"a": 3.89, "b": 15.019, "c": 10.346}, "sites": [["Tl", "4c", 0, 0.2509, 0.25], ["Co", "4c", 0, 0.5328, 0.25], ["Pa", "4a", 0, 0, 0], ["Se", "4c", 0, 0.9303, 0.25], ["Se", "8f", 0, 0.3688, 0.565]], "relaxed_in": "r²SCAN+rVV10", "before_relaxation": {"source": "a calculated one from the Alexandria database", "space_group": "Cmcm", "cell": {"a": 3.884, "b": 15.479, "c": 10.34}, "sites": [["Tl", "4c", 0, 0.2469, 0.25], ["Co", "4c", 0, 0.5273, 0.25], ["Pa", "4a", 0, 0, 0], ["Se", "4c", 0, 0.9302, 0.25], ["Se", "8f", 0, 0.374, 0.5687]]}}, "notes_on_the_results": {"notes": ["The states at the Fermi level are averaged over about 0.1 eV. Its bands overlap so little that this average may be what gives it most of them, so they and the Sommerfeld coefficient are only rough.", "Through its 8 Se, Tl shares faces with 2 Tl, edges with 4 Tl, 3 Co and 6 Pa, and corners with 4 Co and 4 Pa. Through its 4 Se, Co shares edges with 3 Tl and 4 Pa, and corners with 4 Tl and 2 Co (Co–Se–Co 103°). Through its 6 Se, Pa shares edges with 6 Tl, 4 Co and 2 Pa, and corners with 4 Tl and 2 Pa (Pa–Se–Pa 136°).", "The formation energy is relative to hcp Tl, ferromagnetic fcc Co (lower in r²SCAN+rVV10 than its usual form), tetragonal Pa and trigonal Se.", "The magnetic order is undecided, since the lowest states are too close to rank with confidence.", "It has no gap, as the valence and conduction bands overlap, by at least 0.16 eV. r²SCAN puts the filled 5f levels of protactinium too high and the empty ones too low, which can close a gap, and then makes its magnetic order unreliable.", "With spin–orbit coupling it has no gap, as the valence and conduction bands, of both spins together, overlap by at least 0.14 eV. Without it there is none, as they overlap by at least 0.16 eV. The two overlaps come from different k-points, so a change in them needn't all be the coupling's.", "Its bands, in r²SCAN+rVV10, touch or overlap only slightly, and that functional can close a real gap."]}, "run_times": {"relaxation_and_ground_state": ["The learned potential PET-OMat, first guess at the structure, which DFT may not use (12 atoms): 8 s on 4 vCPUs (Intel Xeon).", "r²SCAN+rVV10 single point (12 atoms, 48 k-points, spin-polarised): 1.8 min on 4 vCPUs (Intel Xeon).", "r²SCAN+rVV10 relaxation, 3 runs (spin-polarised): from 41 s (12 atoms, 120 k-points, 8 steps) to 66 s (24 atoms, 160 k-points, 2 steps) on 16 vCPUs (Intel Xeon), summing to 2.6 min.", "r²SCAN+rVV10 single point (12 atoms, 144 k-points, light settings): 32 s on 4 vCPUs (Intel Xeon).", "r²SCAN+rVV10 single point, 10 runs (spin-polarised, light settings): from 12 s (12 atoms, 144 k-points) to 51 s (24 atoms, 72 k-points) on 16 vCPUs (Intel Xeon), summing to 5.0 min.", "r²SCAN+rVV10 single point with band energies, 4 runs (12 atoms, 320 k-points, spin-polarised): from 30 s (bands at 10 k-points) to 81 s (bands at 160 k-points) on 16 vCPUs (Intel Xeon), summing to 3.4 min.", "r²SCAN+rVV10 single point with density of states (12 atoms, 81 k-points, 648-point k-mesh for the density of states, spin-polarised): 25 s on 16 vCPUs (Intel Xeon).", "r²SCAN+rVV10+SOC single point with density of states (12 atoms, 81 k-points, 648-point k-mesh for the density of states): 2.0 min on 16 vCPUs (Intel Xeon).", "r²SCAN+rVV10+SOC single point with band energies (12 atoms, 81 k-points, bands at 21 k-points): 89 s on 16 vCPUs (Intel Xeon).", "Together these used 4.2 vCPU-hours."]}}